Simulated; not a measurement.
{"formula": "MgS", "space_group": "Fm-3m", "property": "the electronic and static permittivities, Born charges and optical vibrations at Γ", "method": {"name": "the dielectric response, starting from the crystal as relaxed in HSE06", "program": "our DFT code", "run_in": "HSE06", "as_run": ["Our DFT code calculated the response to a field and the vibrations at Γ by perturbation theory in HSE06, for the relaxed crystal."], "by_quantity": ["birefringence: HSE06, of the electrons alone, at long wavelengths; in size", "refractive index: HSE06, of the electrons alone, at long wavelengths"], "in_general": "Perturbation theory gives the electronic permittivity and, except in most magnets, the Born charges. Where it can't take the ground state's functional, another stands in. Harmonic vibrations give the ions' part. Against measurements, r²SCAN's electronic permittivity was typically 5% off (HSE06's 2%), at worst 31% high or 66% low, and the top frequency 3%. Across 120 crystals, r²SCAN's static permittivity was typically 4% off below 20, and 21% above. Our DFT code gives the electrons' response and force constants. A repeat uses VASP. Our own scripts take slopes where runs give only forces or Berry phases, impose symmetry and sum rules, find the modes, and apply Gonze and Lee's formulas."}, "notes": ["Our DFT code calculated the response to a field and the vibrations at Γ by perturbation theory in HSE06, for the relaxed crystal."], "structure": {"cell": {"a": 5.197}, "sites": [["Mg", "4a", 0, 0, 0], ["S", "4b", 0.5, 0.5, 0.5]], "relaxed_in": "HSE06", "starting_structure": "a measured one from the Crystallography Open Database"}, "values": {"electronic_permittivity": 4.95, "static_permittivity": 15.1, "refractive_index": 2.226, "birefringence": 0, "lowest_optical_vibration_at_Γ_in_cm⁻¹": 233, "highest_vibration_at_Γ_without_the_longitudinal_shift_in_cm⁻¹": 233, "highest_vibration_at_Γ_with_the_longitudinal_shift_in_cm⁻¹": 407}, "notes_on_the_results": {"notes": ["Electronic permittivity ε∞, with the ions held: 4.95. Well below the gap and above the vibrations, the mean gives a refractive index of 2.226.", "Born charges in e, as means over directions: Mg +2.33, S −2.33.", "Static permittivity, with the ions free and the cell held: 15.1. The ions' part comes from the vibration at 233 cm⁻¹, whose kinetic energy is 57% Mg and 43% S.", "Optical vibrations at Γ, without the longitudinal shift, in cm⁻¹: 233* (×3). Those marked * are infrared-active. With the field that a long polar wave brings, the highest frequency in any direction is 407 cm⁻¹."]}, "run_times": {"this_calculation": ["Our DFT code, HSE06 DFPT Γ-point phonons with their ground state (2 atoms, 6×6×6 k-mesh): 10 s on 16 vCPUs (AMD EPYC).", "Our DFT code, HSE06 single point (2 atoms, 4×4×4 k-mesh): 6 s on 16 vCPUs (Intel Xeon).", "Our DFT code, HSE06 DFPT permittivity and Born charges with their ground state (2 atoms, 4×4×4 k-mesh, 4×4×4 k-mesh for the field's response in a reduced basis, 4×4×4 k-mesh for the exact exchange in that response): 18 s on 16 vCPUs (Intel Xeon).", "Together these used 9.1 vCPU-minutes."]}}